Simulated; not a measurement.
{"formula": "CaSn2Br6", "space_group": "C2/m", "property": "relaxed structure and formation energy", "method": {"name": "r²SCAN+rVV10", "program": "dft", "known_error": "On crystals of molecules or chains in our tests, it missed measured formation enthalpies by 0.07 eV per atom and volumes by 3% on average. Its competing phases and elements may have used any of our builds. Put on one zero, their energies agreed within 0.13 meV per atom in nine of ten, but about one magnetic run in fifty ended in another state."}, "notes": ["The values with spin–orbit coupling rest on a further run, with no atom moved. All the others leave it out.", "The hull is built from a list of measured and predicted phases of these elements, in the same method. Most of those were relaxed by a learned potential and then loosely by DFT, which in a few left the potential's cell as it was.", "A label such as Br1 counts that element's sites, in the structure's order.", "The formation energy is relative to fcc Ca, grey Sn and solid Br₂.", "The gap of a halide in r²SCAN+rVV10 is typically 25 to 35% too narrow, by our tests."], "caution": "Some of these results are doubtful; see the notes after them.", "structure": {"cell": {"a": 14.457, "b": 4.249, "c": 9.07, "beta": 86.98}, "sites": [["Ca", "2a", 0, 0, 0], ["Sn", "4i", 0.3811, 0, 0.6257], ["Br", "4i", -0.0358, 0, 0.3104], ["Br", "4i", 0.2487, 0, 0.3274], ["Br", "4i", 0.3692, 0, 0.9413]], "relaxed_in": "r²SCAN+rVV10", "before_relaxation": {"source": "a calculated one from the Alexandria database", "space_group": "C2/m", "cell": {"a": 15.615, "b": 4.347, "c": 10.22, "beta": 102.66}, "sites": [["Ca", "2a", 0, 0, 0], ["Sn", "4i", 0.3412, 0, 0.6649], ["Br", "4i", 0.019, 0, 0.2892], ["Br", "4i", 0.2925, 0, 0.3508], ["Br", "4i", 0.3695, 0, 0.9604]]}}, "values": {"formation_energy_eV_per_atom": -1.314, "energy_above_hull_meV_per_atom": 7, "cohesive_energy_eV_per_atom": 3.32, "band_gap_eV": 2.73, "gap_is_direct": false, "least_direct_gap_eV": 2.76, "density_g_per_cm3": 4.52, "volume_Å3_per_atom": 30.91, "magnetic_order": "none", "formation_energy_with_spin_orbit_eV_per_atom": -1.304, "band_gap_with_spin_orbit_eV": 2.67, "least_direct_gap_with_spin_orbit_eV": 2.71, "dimensions_of_bonding": 1, "is_polar": false, "nearest_neighbours_Å": {"Ca–Br": 2.84, "Sn–Br": 2.85}, "neighbours": {"Ca": "6 Br (2 at 2.84 and 4 at 2.91 Å) [CaBr₆ octahedron, angles 85 to 95°]", "Sn": "6 Br at 2.85 to 3.39 Å [2 more Br at 3.71 Å]", "Br1": "1 Ca at 2.84 Å and 2 Sn at 3.16 Å", "Br2": "3 Sn (2 at 2.85 and 1 at 3.39 Å, the nearest two 96° apart)", "Br3": "1 Sn at 2.86 Å and 2 Ca at 2.91 Å"}, "lowest_mixture_of_other_formulas": [{"formula": "SnBr2", "space_group": "Pnma", "share_of_atoms": 0.667, "formation_energy_eV_per_atom": -0.832, "structure_is_from": "the Materials Project"}, {"formula": "CaBr2", "space_group": "R-3m", "share_of_atoms": 0.333, "formation_energy_eV_per_atom": -2.298, "structure_is_from": "Alexandria"}], "energy_above_that_mixture_meV_per_atom": 7}, "notes_on_the_results": {"notes": ["DFT reaches this structure both by itself and after a learned potential has taken the relaxation's first steps. No distortion of lower symmetry was looked for, except any that an order of spins or orbitals brings, so the crystal may be unstable against one.", "The crystal's relaxation moved far from the starting structure.", "Through its 6 Br, Ca shares edges with 2 Ca and 4 Sn. Through its 6 Br, Sn shares edges with 2 Ca and 4 Sn.", "The strongest bonds, judged by their lengths, form chains, and the shortest contact between those is Sn–Br at 3.39 Å.", "The CaBr₂ in the mixture lies 7 meV per atom below a measured form, which is in space group Pnnm (COD 4031227).", "No moments survive from a start with parallel spins.", "The band gap is indirect, from the zone-boundary point k = (1, 0, 0) to the zone-boundary point k = (1, 0, 0.5). The least direct gap lies at the zone-boundary point k = (1, 0, 0.5). Here k is in the reciprocal axes of the conventional cell."]}, "run_times": {"relaxation_and_ground_state": ["The learned potential PET-MAD, first guess at the structure, which DFT may not use (9 atoms): 12 s on 4 vCPUs (Intel Xeon).", "r²SCAN+rVV10 single point, 3 runs (9 atoms): from 9 s (24 k-points) to 18 s (36 k-points, spin-polarised) on 4 vCPUs (Intel Xeon), summing to 45 s.", "r²SCAN+rVV10 relaxation, 2 runs (9 atoms): 6 s (144 k-points, 2 steps) and 14 s (40 k-points, 10 steps) on 16 vCPUs.", "r²SCAN+rVV10 relaxation, 2 runs (9 atoms): 26 s (24 k-points, 7 steps) and 42 s (25 k-points, 10 steps) on 4 vCPUs (Intel Xeon).", "r²SCAN+rVV10 single point with band energies (9 atoms, 40 k-points, bands at 86 k-points): 8 s on 16 vCPUs (AMD EPYC).", "r²SCAN+rVV10 single point with band energies (9 atoms, 40 k-points, bands at 22 k-points): 8 s on 4 vCPUs (AMD EPYC).", "r²SCAN+rVV10+SOC single point with band energies (9 atoms, 24 k-points, bands at 12 k-points): 14 s on 16 vCPUs (Intel Xeon).", "Together these used 20 vCPU-minutes."]}}